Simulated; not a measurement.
{"formula": "CaZr4Ru5", "space_group": "P4/mmm", "property": "relaxed structure and formation energy", "method": {"name": "r²SCAN", "program": "dft", "known_error": "On alloys and other crystals with few anions or none in our tests, it missed measured formation enthalpies by 0.05 eV per atom and volumes by 1.5% on average. Its competing phases and elements may have used any of our builds. Put on one zero, their energies agreed within 0.13 meV per atom in nine of ten, but about one magnetic run in fifty ended in another state."}, "notes": ["A learned potential took the relaxation's first steps, and DFT finished it. No distortion of lower symmetry was looked for, except any that an order of spins or orbitals brings, so the crystal may be unstable against one.", "The hull is built from a list of measured and predicted phases of these elements, in the same method. Most of those were relaxed by a learned potential and then loosely by DFT, which in a few left the potential's cell as it was.", "In our tests the cohesive energies of 22 transition metals missed by 0.4 eV per atom on average, and a compound carries its elements' errors in proportion.", "The states at the Fermi level are averaged over about 0.1 eV.", "A label such as Zr1 counts that element's sites, in the structure's order.", "Our list of phases has no other structure of this formula, so none was compared."], "values": {"formation_energy_eV_per_atom": -0.545, "energy_above_hull_meV_per_atom": 31, "cohesive_energy_eV_per_atom": 6.18, "band_gap_eV": 0.0, "states_at_fermi_level_per_eV_per_atom": 0.33, "unenhanced_sommerfeld_coefficient_mJ_per_K2_per_mol_of_atoms": 0.77, "density_g_per_cm3": 8.47, "volume_Å3_per_atom": 17.84, "magnetic_order": "none", "dimensions_of_bonding": 3, "is_polar": false, "nearest_neighbours_Å": {"Zr–Ru": 2.7, "Ca–Ru": 3.06}, "neighbours": {"Ca": "8 Ru at 3.06 Å, 4 Ca at 3.27 Å and 2 Zr at 3.40 Å", "Zr1": "8 Ru (4 at 2.70 and 4 at 2.89 Å), 5 Zr (4 at 3.27 and 1 at 3.29 Å) and 1 Ca at 3.40 Å", "Zr2": "8 Ru (4 at 2.79 and 4 at 2.84 Å) and 6 Zr (4 at 3.27, 1 at 3.28 and 1 at 3.29 Å)", "Ru1": "8 Zr at 2.84 Å and 6 Ru (2 at 3.20 and 4 at 3.27 Å)", "Ru2": "4 Zr at 2.70 Å, 4 Ca at 3.06 Å and 5 Ru (1 at 3.13 and 4 at 3.27 Å)", "Ru3": "8 Zr (4 at 2.79 and 4 at 2.89 Å) and 6 Ru (1 at 3.13, 1 at 3.20 and 4 at 3.27 Å)"}, "lowest_mixture_of_other_formulas": [{"formula": "ZrRu", "space_group": "Pm-3m", "share_of_atoms": 0.8, "formation_energy_eV_per_atom": -0.72, "structure_is_from": "the Materials Project"}, {"formula": "Ca", "share_of_atoms": 0.1}, {"formula": "Ru", "share_of_atoms": 0.1}], "energy_above_that_mixture_meV_per_atom": 31}, "structure": {"cell": {"a": 3.272, "c": 16.666}, "sites": [["Ca", "1a", 0, 0, 0], ["Zr", "2g", 0, 0, 0.204], ["Zr", "2g", 0, 0, 0.4016], ["Ru", "1d", 0.5, 0.5, 0.5], ["Ru", "2h", 0.5, 0.5, 0.1206], ["Ru", "2h", 0.5, 0.5, 0.3083]], "relaxed_in": "r²SCAN", "before_relaxation": {"source": "a calculated one from the Alexandria database", "space_group": "P4/mmm", "cell": {"a": 3.292, "c": 16.758}, "sites": [["Ca", "1a", 0, 0, 0], ["Zr", "2g", 0, 0, 0.2038], ["Zr", "2g", 0, 0, 0.4013], ["Ru", "1d", 0.5, 0.5, 0.5], ["Ru", "2h", 0.5, 0.5, 0.1198], ["Ru", "2h", 0.5, 0.5, 0.308]]}}, "notes_on_the_results": {"notes": ["The formation energy is relative to fcc Ca, ω-Zr (lower in r²SCAN than its usual form) and hcp Ru.", "No lower state came from starting with parallel spins."]}, "run_times": {"relaxation_and_ground_state": ["The learned potential PET-MAD, first guess at the structure, which DFT may not use (10 atoms): 12 s on 4 vCPUs (AMD EPYC).", "r²SCAN single point, 5 runs (10 atoms): from 12 s (256 k-points, light settings) to 20 s (256 k-points, spin-polarised, light settings) on 4 vCPUs (AMD EPYC), summing to 80 s.", "r²SCAN relaxation, 2 runs (10 atoms): 11 s (256 k-points, 6 steps) and 12 s (484 k-points, 5 steps) on 16 vCPUs (AMD EPYC).", "r²SCAN single point with band energies (10 atoms, 288 k-points, bands at 141 k-points): 11 s on 16 vCPUs (AMD EPYC).", "Together these used 15 vCPU-minutes."]}}